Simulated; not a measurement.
{"property": "energy of a planar fault in a random alloy", "host": "GaSb", "host_structure": "zinc-blende", "alloy": "none", "fault": "intrinsic stacking fault on (1 1 1)", "series": ["The intrinsic stacking fault on (1 1 1) in zinc-blende Ga(1−x)Al(x)Sb", "The intrinsic stacking fault on (1 1 1) in zinc-blende Ga(1−x)In(x)Sb"], "definition": "The energy is the excess over the same cell before it slips, for each unit of area. This is a pure end of the alloys' series, in their cell and settings, which are less converged than those of a pure crystal's own record.", "method": "r²SCAN, with plane waves and PAW, in a leaning periodic cell of 144 atoms with no vacuum, and one fault in its 21 Å. Its volume and atoms were relaxed. After each slip the atoms and the cell's height relaxed again. The plane waves faded out smoothly about a cutoff of 360 eV, with Gaussian smearing of 0.02 eV, and energies are taken to zero width. The k-mesh was 2×2×1, shifted off Γ. The DFT code's search for lower electronic states ran on each final structure, and included magnetic ones. HSE06 and PBEsol repeated it as single points on r²SCAN's structures, at 300 and 300 eV. The structures were scaled by 0.997 for PBEsol, which brings the pure host to that functional's own volume. There is no spin–orbit coupling, and no vibration or temperature.", "known_errors": "The changes from the pure host missed their check against six measured alloys, of Cu, Ag, Ni and Ge. All fell, as measured, but five fell too far, and the median error was 91% (19 mJ/m²). In Cu that can take the energy below zero, where the measured ones stay positive. The one semiconductor was GeSi, whose measured change is within its own error. Real alloys needn't be random. Denser k-meshes moved three metallic alloys' energies by about 2 mJ/m² or less, which is up to a third of a small one. Six pure metals in this short cell were within 3 mJ/m² of their own records, which is 16% for Ag. Dilute cells from different seeds can be alike, and then understate the error.", "fault_energy_mJ_per_m2": {"r2SCAN": 47.8, "HSE06": 42.1, "PBEsol": 44.7}, "agreement": "The methods agree on the sign. They span 5.7, or 13% of their mean size.", "at_the_fault_r2SCAN": {"on_the_coarser_mesh_mJ_per_m2": 47.8, "expansion_along_the_normal_ang": 0.036, "bonds_across_a_plane": {"Ga–Sb": {"count": 36.0, "mean_ang": 2.658}}}, "before_the_slip_r2SCAN": {"a_ang": 6.133, "a_over_the_host's": 1.0001, "bonds_in_the_cell": {"Ga–Sb": {"count": 288.0, "mean_ang": 2.656}}, "mean_bader_charges_e": {"Ga": 0.38, "Sb": -0.38}, "cell_ang": [[13.01, -7.511, 0.0], [0.0, 15.022, 0.0], [0.0, 0.0, 21.245]], "atoms_ang": ["Ga 2.168 1.252 0.442", "Ga 4.337 5.007 0.442", "Ga 6.505 1.252 0.442", "Ga 8.673 5.007 0.442", "Ga 10.841 1.252 0.442", "Ga 0.000 12.519 0.442", "Ga 2.168 8.763 0.442", "Ga 4.337 -2.504 0.442", "Ga 6.505 8.763 0.442", "Ga 8.673 -2.504 0.442", "Ga 10.841 -6.259 0.442", "Ga 0.000 5.007 0.442", "Sb 2.168 1.252 3.099", "Sb 4.337 5.007 3.099", "Sb 6.505 1.252 3.099", "Sb 8.673 5.007 3.099", "Sb 10.841 1.252 3.099", "Sb 0.000 12.519 3.099", "Sb 2.168 8.763 3.099", "Sb 4.337 -2.504 3.099", "Sb 6.505 8.763 3.099", "Sb 8.673 -2.504 3.099", "Sb 10.841 -6.259 3.099", "Sb 0.000 5.007 3.099", "Ga 4.337 2.504 3.983", "Ga 6.505 6.259 3.983", "Ga 8.673 2.504 3.983", "Ga 10.841 6.259 3.983", "Ga 0.000 10.015 3.983", "Ga 2.168 -1.252 3.983", "Ga 4.337 10.015 3.983", "Ga 6.505 -1.252 3.983", "Ga 8.673 -5.007 3.983", "Ga 10.841 -1.252 3.983", "Ga 0.000 2.504 3.983", "Ga 2.168 6.259 3.983", "Sb 4.337 2.504 6.640", "Sb 6.505 6.259 6.640", "Sb 8.673 2.504 6.640", "Sb 10.841 6.259 6.640", "Sb 0.000 10.015 6.640", "Sb 2.168 -1.252 6.640", "Sb 4.337 10.015 6.640", "Sb 6.505 -1.252 6.640", "Sb 8.673 -5.007 6.640", "Sb 10.841 -1.252 6.640", "Sb 0.000 2.504 6.640", "Sb 2.168 6.259 6.640", "Ga 0.000 0.000 7.523", "Ga 2.168 3.756 7.523", "Ga 4.337 0.000 7.523", "Ga 6.505 3.756 7.523", "Ga 8.673 0.000 7.523", "Ga 10.841 3.756 7.523", "Ga 0.000 7.511 7.523", "Ga 2.168 11.267 7.523", "Ga 4.337 7.511 7.523", "Ga 6.505 -3.756 7.523", "Ga 8.673 7.511 7.523", "Ga 10.841 -3.756 7.523", "Sb 0.000 0.000 10.180", "Sb 2.168 3.756 10.180", "Sb 4.337 0.000 10.180", "Sb 6.505 3.756 10.180", "Sb 8.673 0.000 10.180", "Sb 10.841 3.756 10.180", "Sb 0.000 7.511 10.180", "Sb 2.168 11.267 10.180", "Sb 4.337 7.511 10.180", "Sb 6.505 -3.756 10.180", "Sb 8.673 7.511 10.180", "Sb 10.841 -3.756 10.180", "Ga 2.168 1.252 11.064", "Ga 4.337 5.007 11.064", "Ga 6.505 1.252 11.064", "Ga 8.673 5.007 11.064", "Ga 10.841 1.252 11.064", "Ga 0.000 12.519 11.064", "Ga 2.168 8.763 11.064", "Ga 4.337 -2.504 11.064", "Ga 6.505 8.763 11.064", "Ga 8.673 -2.504 11.064", "Ga 10.841 -6.259 11.064", "Ga 0.000 5.007 11.064", "Sb 2.168 1.252 13.721", "Sb 4.337 5.007 13.721", "Sb 6.505 1.252 13.721", "Sb 8.673 5.007 13.721", "Sb 10.841 1.252 13.721", "Sb 0.000 12.519 13.721", "Sb 2.168 8.763 13.721", "Sb 4.337 -2.504 13.721", "Sb 6.505 8.763 13.721", "Sb 8.673 -2.504 13.721", "Sb 10.841 -6.259 13.721", "Sb 0.000 5.007 13.721", "Ga 4.337 2.504 14.605", "Ga 6.505 6.259 14.605", "Ga 8.673 2.504 14.605", "Ga 10.841 6.259 14.605", "Ga 0.000 10.015 14.605", "Ga 2.168 -1.252 14.605", "Ga 4.337 10.015 14.605", "Ga 6.505 -1.252 14.605", "Ga 8.673 -5.007 14.605", "Ga 10.841 -1.252 14.605", "Ga 0.000 2.504 14.605", "Ga 2.168 6.259 14.605", "Sb 4.337 2.504 17.262", "Sb 6.505 6.259 17.262", "Sb 8.673 2.504 17.262", "Sb 10.841 6.259 17.262", "Sb 0.000 10.015 17.262", "Sb 2.168 -1.252 17.262", "Sb 4.337 10.015 17.262", "Sb 6.505 -1.252 17.262", "Sb 8.673 -5.007 17.262", "Sb 10.841 -1.252 17.262", "Sb 0.000 2.504 17.262", "Sb 2.168 6.259 17.262", "Ga 0.000 0.000 18.146", "Ga 2.168 3.756 18.146", "Ga 4.337 0.000 18.146", "Ga 6.505 3.756 18.146", "Ga 8.673 0.000 18.146", "Ga 10.841 3.756 18.146", "Ga 0.000 7.511 18.146", "Ga 2.168 11.267 18.146", "Ga 4.337 7.511 18.146", "Ga 6.505 -3.756 18.146", "Ga 8.673 7.511 18.146", "Ga 10.841 -3.756 18.146", "Sb 0.000 0.000 20.803", "Sb 2.168 3.756 20.803", "Sb 4.337 0.000 20.803", "Sb 6.505 3.756 20.803", "Sb 8.673 0.000 20.803", "Sb 10.841 3.756 20.803", "Sb 0.000 7.511 20.803", "Sb 2.168 11.267 20.803", "Sb 4.337 7.511 20.803", "Sb 6.505 -3.756 20.803", "Sb 8.673 7.511 20.803", "Sb 10.841 -3.756 20.803"]}, "run_times": ["r²SCAN relaxation of the perfect crystal, in the DFT code (2 atoms): 9 s on 8 vCPUs (AMD EPYC).", "r²SCAN relaxation and single point of the perfect alloy, in the DFT code (144 atoms): 388 s on 16 vCPUs (AMD EPYC 9755).", "r²SCAN relaxation and single point of the alloy, slipped on one plane, in the DFT code (144 atoms): 313 s on 16 vCPUs (AMD EPYC).", "HSE06 single points on r²SCAN's structures, in the DFT code (144 atoms): 959 s on 32 vCPUs (AMD EPYC 9755).", "PBEsol search for the perfect crystal's volume, in the DFT code (2 atoms): 5 s on 8 vCPUs (AMD EPYC).", "PBEsol single points on r²SCAN's structures, in the DFT code, 2 runs (144 atoms): 56 to 180 s each on 16 vCPUs (Intel Xeon)."]}